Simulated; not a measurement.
{"series": "Nb adatoms at a close-packed step of metals' bcc (110) faces", "what_changes": "the substrate's metal", "about": "These values are gathered from the members' own records, and the series may have further members that aren't given here. A pair of members is compared in the methods that have both. The methods disagree on it if two put it in opposite orders, each by more than any stated margin, and it's otherwise too close to tell if one is within that margin. Signs are counted likewise. A percentage is null where the mean size is within the margin. Agreement between methods doesn't show that they're right.", "quantities": [{"quantity": "barrier for hopping along the step's foot, in eV", "methods_and_checks": ["Plane-wave PAW in the DFT code. Sites and paths were searched on a learned potential that was corrected to each member's first method, and were converged in every semilocal one, while any hybrid's values are single points. The steps lie only four to six rows apart, and wider terraces weren't tried. That, the slab's thinness and its k-mesh can each move a small value by a large part of itself. A barrier for hopping is the highest saddle on the lowest route that was found from the adatom's lowest site to a copy of it, less that site's energy. Against 5 measured barriers along steps, r²SCAN+rVV10's median error is 35% (0.27 eV), and against 10 measured Ehrlich–Schwoebel barriers it is 0.15 eV (120% of their mean size), with 0.68 eV the worst. PBEsol's are 39% and 136%, and RPBE's 30% and 98%. Always guessing the median measured value would err by 18% and 0.05 eV (44%), so both miss our marks. It was noticed afterwards that one measured descent probably counts from a trap at the step's brink. Counted so, r²SCAN+rVV10's median error falls to 0.10 eV (85%), which still misses. Real steps have kinks, at which descent can be easier."], "members": [{"member": "V(110)", "note": "Its own record lists a doubt.", "PBEsol": 0.193, "r²SCAN+rVV10": 0.327, "RPBE": 0.212}, {"member": "Fe(110)", "note": "Its own record lists a doubt.", "RPBE": 0.183, "r²SCAN+rVV10": 0.208}, {"member": "Nb(110)", "note": "Its own record lists a doubt.", "PBEsol": 0.373, "r²SCAN+rVV10": 0.353, "RPBE": 0.357}, {"member": "Mo(110)", "note": "Its own record lists a doubt.", "r²SCAN+rVV10": 0.573, "PBEsol": 0.57, "RPBE": 0.549}, {"member": "Ta(110)", "note": "Its own record lists a doubt.", "PBEsol": 0.474, "r²SCAN+rVV10": 0.457, "RPBE": 0.463}, {"member": "W(110)", "note": "Its own record lists a doubt.", "r²SCAN+rVV10": 0.726, "PBEsol": 0.71, "RPBE": 0.681}], "agreement": {"margin": 0.02, "RPBE against r²SCAN+rVV10": {"on_each_member's_sign": {"agree": 6, "disagree": 0}, "on_each_pair's_order": {"agree": 15, "disagree": 0}, "mean_difference": -0.0332, "mean_absolute_difference_as_percent_of_the_mean_size": 8.3, "mean_absolute_difference_in_changes_between_members_as_percent_of_their_mean_size": 21.9}, "PBEsol against r²SCAN+rVV10": {"on_each_member's_sign": {"agree": 5, "disagree": 0}, "on_each_pair's_order": {"agree": 10, "disagree": 0}, "mean_difference": -0.0232, "mean_absolute_difference_as_percent_of_the_mean_size": 7.8, "mean_absolute_difference_in_changes_between_members_as_percent_of_their_mean_size": 33.5}}}, {"quantity": "Ehrlich–Schwoebel barrier, by a hop, in eV", "methods_and_checks": ["Plane-wave PAW in the DFT code. Sites and paths were searched on a learned potential that was corrected to each member's first method, and were converged in every semilocal one, while any hybrid's values are single points. The steps lie only four to six rows apart, and wider terraces weren't tried. That, the slab's thinness and its k-mesh can each move a small value by a large part of itself. An Ehrlich–Schwoebel barrier is the descent's saddle less that of the terrace's hop. Against 5 measured barriers along steps, r²SCAN+rVV10's median error is 35% (0.27 eV), and against 10 measured Ehrlich–Schwoebel barriers it is 0.15 eV (120% of their mean size), with 0.68 eV the worst. PBEsol's are 39% and 136%, and RPBE's 30% and 98%. Always guessing the median measured value would err by 18% and 0.05 eV (44%), so both miss our marks. It was noticed afterwards that one measured descent probably counts from a trap at the step's brink. Counted so, r²SCAN+rVV10's median error falls to 0.10 eV (85%), which still misses. Real steps have kinks, at which descent can be easier."], "members": [{"member": "V(110)", "note": "Its own record lists a doubt.", "PBEsol": 1.235, "RPBE": 1.362}, {"member": "Fe(110)", "note": "Its own record lists a doubt.", "RPBE": 1.4, "r²SCAN+rVV10": 1.762}, {"member": "Nb(110)", "note": "Its own record lists a doubt.", "PBEsol": 1.099, "r²SCAN+rVV10": 1.199, "RPBE": 1.069}, {"member": "Mo(110)", "note": "Its own record lists a doubt.", "r²SCAN+rVV10": 1.533, "PBEsol": 1.445, "RPBE": 1.371}, {"member": "Ta(110)", "note": "Its own record lists a doubt.", "PBEsol": 1.41, "r²SCAN+rVV10": 1.379, "RPBE": 1.265}, {"member": "W(110)", "note": "Its own record lists a doubt.", "r²SCAN+rVV10": 1.814, "PBEsol": 1.715, "RPBE": 1.619}], "agreement": {"margin": 0.02, "PBEsol against RPBE": {"on_each_member's_sign": {"agree": 5, "disagree": 0}, "on_each_pair's_order": {"agree": 8, "disagree": 1, "too_close_to_tell": 1}, "mean_difference": 0.0436, "mean_absolute_difference_as_percent_of_the_mean_size": 7.1, "mean_absolute_difference_in_changes_between_members_as_percent_of_their_mean_size": 50.6}, "r²SCAN+rVV10 against RPBE": {"on_each_member's_sign": {"agree": 5, "disagree": 0}, "on_each_pair's_order": {"agree": 10, "disagree": 0}, "mean_difference": 0.193, "mean_absolute_difference_as_percent_of_the_mean_size": 14.3, "mean_absolute_difference_in_changes_between_members_as_percent_of_their_mean_size": 45.4}}}, {"quantity": "Ehrlich–Schwoebel barrier, by exchange, in eV", "methods_and_checks": ["Plane-wave PAW in the DFT code. Sites and paths were searched on a learned potential that was corrected to each member's first method, and were converged in every semilocal one, while any hybrid's values are single points. The steps lie only four to six rows apart, and wider terraces weren't tried. That, the slab's thinness and its k-mesh can each move a small value by a large part of itself. An Ehrlich–Schwoebel barrier is the descent's saddle less that of the terrace's hop. Against 5 measured barriers along steps, r²SCAN+rVV10's median error is 35% (0.27 eV), and against 10 measured Ehrlich–Schwoebel barriers it is 0.15 eV (120% of their mean size), with 0.68 eV the worst. PBEsol's are 39% and 136%, and RPBE's 30% and 98%. Always guessing the median measured value would err by 18% and 0.05 eV (44%), so both miss our marks. It was noticed afterwards that one measured descent probably counts from a trap at the step's brink. Counted so, r²SCAN+rVV10's median error falls to 0.10 eV (85%), which still misses. Real steps have kinks, at which descent can be easier."], "members": [{"member": "V(110)", "note": "Its own record lists a doubt.", "PBEsol": -0.018, "RPBE": 0.1}, {"member": "Fe(110)", "note": "Its own record lists a doubt.", "RPBE": 0.549, "r²SCAN+rVV10": 0.677}, {"member": "Nb(110)", "note": "Its own record lists a doubt.", "PBEsol": -0.231, "r²SCAN+rVV10": -0.133, "RPBE": -0.147}, {"member": "Mo(110)", "note": "Its own record lists a doubt.", "r²SCAN+rVV10": 0.684, "PBEsol": 0.546, "RPBE": 0.623}, {"member": "Ta(110)", "note": "Its own record lists a doubt.", "PBEsol": -0.182, "r²SCAN+rVV10": -0.057, "RPBE": -0.151}, {"member": "W(110)", "note": "Its own record lists a doubt.", "r²SCAN+rVV10": 1.305, "PBEsol": 1.094, "RPBE": 1.162}], "agreement": {"margin": 0.02, "PBEsol against RPBE": {"on_each_member's_sign": {"agree": 4, "disagree": 0, "too_close_to_tell": 1}, "on_each_pair's_order": {"agree": 9, "disagree": 0, "too_close_to_tell": 1}, "mean_difference": -0.0756, "mean_absolute_difference_as_percent_of_the_mean_size": 17.3, "mean_absolute_difference_in_changes_between_members_as_percent_of_their_mean_size": 5.6}, "r²SCAN+rVV10 against RPBE": {"on_each_member's_sign": {"agree": 5, "disagree": 0}, "on_each_pair's_order": {"agree": 8, "disagree": 0, "too_close_to_tell": 2}, "mean_difference": 0.088, "mean_absolute_difference_as_percent_of_the_mean_size": 16.7, "mean_absolute_difference_in_changes_between_members_as_percent_of_their_mean_size": 9.6}}}, {"quantity": "energy at the step's foot, from the terrace, in eV", "methods_and_checks": ["Plane-wave PAW in the DFT code. Sites and paths were searched on a learned potential that was corrected to each member's first method, and were converged in every semilocal one, while any hybrid's values are single points. The steps lie only four to six rows apart, and wider terraces weren't tried. That, the slab's thinness and its k-mesh can each move a small value by a large part of itself. It is negative where the step's foot binds the adatom more strongly than the terrace does. It wasn't checked against measurements."], "members": [{"member": "V(110)", "note": "Its own record lists a doubt.", "PBEsol": -1.178, "RPBE": -0.967}, {"member": "Fe(110)", "note": "Its own record lists a doubt.", "RPBE": -0.542, "r²SCAN+rVV10": -0.448}, {"member": "Nb(110)", "note": "Its own record lists a doubt.", "PBEsol": -1.367, "r²SCAN+rVV10": -1.227, "RPBE": -1.18}, {"member": "Mo(110)", "note": "Its own record lists a doubt.", "r²SCAN+rVV10": -0.857, "PBEsol": -0.885, "RPBE": -0.721}, {"member": "Ta(110)", "note": "Its own record lists a doubt.", "PBEsol": -1.373, "r²SCAN+rVV10": -1.246, "RPBE": -1.177}, {"member": "W(110)", "note": "Its own record lists a doubt.", "r²SCAN+rVV10": -0.749, "PBEsol": -0.773, "RPBE": -0.601}], "agreement": {"margin": 0.02, "PBEsol against RPBE": {"on_each_member's_sign": {"agree": 5, "disagree": 0}, "on_each_pair's_order": {"agree": 9, "disagree": 0, "too_close_to_tell": 1}, "mean_difference": -0.186, "mean_absolute_difference_as_percent_of_the_mean_size": 20.0, "mean_absolute_difference_in_changes_between_members_as_percent_of_their_mean_size": 7.3}, "r²SCAN+rVV10 against RPBE": {"on_each_member's_sign": {"agree": 5, "disagree": 0}, "on_each_pair's_order": {"agree": 9, "disagree": 0, "too_close_to_tell": 1}, "mean_difference": -0.0612, "mean_absolute_difference_as_percent_of_the_mean_size": 11.7, "mean_absolute_difference_in_changes_between_members_as_percent_of_their_mean_size": 30.9}}}, {"quantity": "adsorption energy at the step's foot, in eV", "methods_and_checks": ["Plane-wave PAW in the DFT code. Sites and paths were searched on a learned potential that was corrected to each member's first method, and were converged in every semilocal one, while any hybrid's values are single points. The steps lie only four to six rows apart, and wider terraces weren't tried. That, the slab's thinness and its k-mesh can each move a small value by a large part of itself. An adsorption energy is from the clean slab and the free atom, and is negative where the atom binds. Against 26 measured adsorption energies of metal atoms, nearly all on metals, r²SCAN+rVV10's median error is 26% (0.53 eV; always guessing the measured median gives 15%), and it binds too strongly in 21. That misses our mark of 10%."], "members": [{"member": "V(110)", "note": "Its own record lists a doubt.", "PBEsol": -7.559, "r²SCAN+rVV10": -6.376, "RPBE": -6.259}, {"member": "Fe(110)", "note": "Its own record lists a doubt.", "RPBE": -6.477, "r²SCAN+rVV10": -6.617}, {"member": "Nb(110)", "note": "Its own record lists a doubt.", "PBEsol": -7.257, "r²SCAN+rVV10": -6.352, "RPBE": -6.012}, {"member": "Mo(110)", "note": "Its own record lists a doubt.", "r²SCAN+rVV10": -6.794, "PBEsol": -7.681, "RPBE": -6.372}, {"member": "Ta(110)", "note": "Its own record lists a doubt.", "PBEsol": -7.6, "r²SCAN+rVV10": -6.819, "RPBE": -6.387}, {"member": "W(110)", "note": "Its own record lists a doubt.", "r²SCAN+rVV10": -7.163, "PBEsol": -7.988, "RPBE": -6.695}], "agreement": {"margin": 0.02, "all methods": {"on_each_member's_sign": {"agree": 6, "disagree": 0}, "on_each_pair's_order": {"agree": 12, "disagree": 3}}, "RPBE against r²SCAN+rVV10": {"on_each_member's_sign": {"agree": 6, "disagree": 0}, "on_each_pair's_order": {"agree": 12, "disagree": 2, "too_close_to_tell": 1}, "mean_difference": 0.32, "mean_absolute_difference_as_percent_of_the_mean_size": 4.8, "mean_absolute_difference_in_changes_between_members_as_percent_of_their_mean_size": 48.8}, "PBEsol against r²SCAN+rVV10": {"on_each_member's_sign": {"agree": 5, "disagree": 0}, "on_each_pair's_order": {"agree": 9, "disagree": 1}, "mean_difference": -0.916, "mean_absolute_difference_as_percent_of_the_mean_size": 13.7, "mean_absolute_difference_in_changes_between_members_as_percent_of_their_mean_size": 42.8}}}]}